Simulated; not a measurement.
{"formula": "Y3VO7", "space_group": "C222_1", "property": "surface energy and band edges", "of": {"face": "(0 0 1)", "terminations": ["O, with O at 0.20 Å and YV at 0.35 Å beneath it as cut", "Y, with 3 O at 0.09 Å beneath it as cut"]}, "method": {"name": "r²SCAN on a slab, with HSE06 for the band edges that are marked so", "program": "dft", "known_error": "In our tests on ten faces, ionisation energies were on average 0.4 eV off in HSE06 and 0.8 in r²SCAN, and up to 1.1 and 1.7 too low (MgO), and seven faces' affinities 0.3 and 0.4 eV off on average, and up to 0.9 and 1.2; the surface energy is untested."}, "notes": ["The band edges are the crystal's own, and leave out the face's states in the gap, which either side may hold.", "The cut breaks 15.6 Y–O (2.26 to 2.38 Å) and 2.6 V–O (1.91 Å) bonds per nm², for the two new faces together.", "The slab's two sides differ, so its energy and stress are their means, and any pair of numbers is in the order of the terminations.", "The slab is bare and stoichiometric. A learned potential (PET-OMat) chose its cut and starting positions, from which r²SCAN relaxed it, with its middle held. A reconstruction may have been missed.", "The remaining notes are on the crystal's structure and ground state.", "The gap in r²SCAN is typically 20 to 30% too narrow, by our tests."], "caution": "Some of these results are doubtful; see the notes after them.", "values": {"mean_surface_energy_J_per_m2": 1.27, "ionisation_energy_eV": [6.44, 4.17], "electron_affinity_eV": [4.6, 2.33], "ionisation_energy_hse06_eV": [7.16, 4.83], "electron_affinity_hse06_eV": [4.22, 1.9], "filled_surface_states_above_valence_top_eV": 0.36, "mean_tensile_surface_stress_averaged_over_directions_N_per_m": 1.2, "outer_atoms_move_out_from_slab_middle_A": [{"O": 0.08}, {"Y": -0.23}]}, "structure": {"cell": {"a": 7.475, "b": 10.297, "c": 7.247}, "sites": [["Y", "4a", 0.05, 0, 0], ["Y", "8c", 0.2308, 0.2721, 0.7623], ["V", "4a", 0.5089, 0, 0], ["O", "4b", 0, 0.1292, 0.25], ["O", "4b", 0, 0.5578, 0.25], ["O", "4b", 0, 0.8596, 0.25], ["O", "8c", 0.164, 0.3763, 0.0478], ["O", "8c", 0.1975, 0.3767, 0.4792]], "relaxed_in": "r²SCAN", "starting_structure": "a guess, made by putting other elements into another crystal's structure, and relaxing or resizing it with learned potentials", "slab": {"atoms": 66, "thickness_A": 21.7, "surface_cell": {"a": 6.36, "b": 6.36, "gamma": 108.0}}}, "ground_state": {"method": "r²SCAN", "program": "dft", "energy_above_hull_meV_per_atom": 71, "magnetic_order": "none"}, "notes_on_the_results": {"notes": ["The surface stress isn't converged with thickness: a thinner slab gives 1.0 N/m.", "The remaining notes are on the crystal's structure and ground state.", "An estimate puts this formula's other structure higher. It rests on a stored DFT result in the DFT code's r²SCAN+rVV10, shifted by a fit to the scale of the DFT code's r²SCAN. Only the shift depends on a structure that a learned potential relaxed."]}, "run_times": {"this_property": ["The learned potential PET-OMat, first guess at the structure, which DFT may not use (22 atoms): 7 s on 4 vCPUs (Intel Xeon).", "The learned potential PET-OMat, screening and relaxations of candidate slabs, 4 runs: from 2.5 min (at most 200 atoms, 1 face) to 5.7 min (at most 128 atoms, 13 faces) on 16 vCPUs, summing to 14 min.", "r²SCAN relaxation in a fixed cell, 6 runs (cell with vacuum): from 36 s (44 atoms, 9 k-points, 8 steps) to 1.9 min (132 atoms, 6 k-points, 9 steps) on 16 vCPUs (AMD EPYC), summing to 6.2 min.", "r²SCAN single point, 9 runs (cell with vacuum): from 17 s (88 atoms, 2 k-points) to 67 s (132 atoms, 6 k-points) on 16 vCPUs (AMD EPYC), summing to 5.5 min.", "r²SCAN single point, 5 runs: from 14 s (22 atoms, 48 k-points) to 29 s (44 atoms, 4 k-points, cell with vacuum) on 4 vCPUs (AMD EPYC), summing to 1.9 min.", "r²SCAN single point with band energies, 3 runs (cell with vacuum): from 67 s (66 atoms, 12 k-points, bands at 20 k-points) to 2.6 min (132 atoms, 6 k-points, bands at 14 k-points) on 16 vCPUs (AMD EPYC), summing to 4.9 min.", "r²SCAN single point with band energies, 2 runs (22 atoms, bands at 1 k-point): 14 s (36 k-points) and 15 s (48 k-points) on 4 vCPUs (AMD EPYC).", "HSE06 single point with band energies (22 atoms, 48 k-points, bands at 1 k-point): 33 s on 16 vCPUs (AMD EPYC).", "HSE06 single point, 3 runs (cell with vacuum): from 35 s (44 atoms, 4 k-points) to 91 s (88 atoms, 2 k-points) on 16 vCPUs (AMD EPYC), summing to 2.7 min.", "Together these used 9.2 vCPU-hours.", "These runs were for 3 cuts of its faces together."]}}